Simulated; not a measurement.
{"formula": "Ag2CdGeTe3Se", "space_group": "Cm", "property": "point defect", "of": {"defect": "Cr on Ge's site"}, "method": {"name": "HSE06 supercell at one k-point, with the atoms held where r²SCAN+rVV10 left them after a search in PBEsol, and corrected for its size", "program": "VASP 6.6.1, with our DFT code for the band gap and the permittivities, our DFT code for the step to the valence-band top, and pydefect 0.10.1 for the correction", "known_error": "Twelve levels of V to Ni in five semiconductors, none an oxide or halide, lay 0.2 eV too near the valence band on average and up to 0.75. Any check of this hybrid's levels against measurement, here or in the notes, used r²SCAN's step from the supercell's highest filled level to the valence-band top. None was repeated with the hybrid's own step, which is used here. That step is calculated in our DFT code, and is taken to be the same in VASP."}, "notes": ["Where Cr has a partly filled d or f shell, its levels are less sure, since its structures and spins come from semilocal functionals, and a hybrid too can misplace such a shell.", "Only the nearest neighbours are listed, so longer bonds may be left out.", "The remaining notes are on the crystal's structure and ground state.", "The ground state's two gaps alone don't show whether spin–orbit coupling has inverted the bands.", "r²SCAN+rVV10 puts Cu's and Ag's filled d levels too high, so such a compound's gap is typically 0.6 to 1.1 eV too narrow, and can close.", "With spin–orbit coupling a gap in r²SCAN+rVV10 is usually too narrow, unless the bands are inverted, so it needn't be nearer the real one than the gap without."], "caution": "Some of these results are doubtful; see the notes after them.", "structure": {"cell": {"a": 8.714, "b": 8.848, "c": 7.561, "beta": 124.39}, "sites": [["Ag", "4b", 0, 0.2339, 0], ["Cd", "2a", 0.5094, 0, 0.4776], ["Ge", "2a", 0.0196, 0, 0.4802], ["Te", "2a", 0.6554, 0, 0.2217], ["Te", "4b", 0.1229, 0.234, 0.7317], ["Se", "2a", 0.1312, 0, 0.2537]], "relaxed_in": "r²SCAN+rVV10", "starting_structure": "a calculated one from the Open Quantum Materials Database"}, "values": {"host_band_gap_eV": 0.64, "stable_charges": [0, -1], "transition_levels": [{"charges": "0/-1", "above_valence_band_eV": 0.33, "below_conduction_band_eV": 0.31}]}, "ground_state": {"method": "r²SCAN+rVV10", "program": "our DFT code", "energy_above_hull_meV_per_atom": 27, "magnetic_order": "none"}, "notes_on_the_results": {"notes": ["Charges from +2 to −2 were calculated, in a supercell of 48 atoms whose images lie 11.6 Å apart. There, at one mean-value k-point, away from Γ, VASP relaxed 27 defect structures with PBEsol, and then, with r²SCAN+rVV10, the best at each charge that the defect held. A relaxation stops, often at its first step in the second functional, once it is predicted to gain under 4 meV more in the first or 8 meV in the second, and that gain is counted. One that runs out of steps may have up to 50 meV left. The size correction (after Kumagai and Oba) uses a static permittivity of 11.3 to 12.0 by axis, from our DFT code's perturbation theory with r²SCAN. That functional gives this crystal a direct gap of only 0.30 eV, so the permittivity is a rough one, from a coarse k-mesh that avoids the points of high symmetry.", "VASP then ran HSE06 on five of the defect's structures and on the perfect cell, with the atoms held. Those are the states that were stable in r²SCAN or might become so, with any other spin that lay lowest in PBEsol but that neither of the two could hold, and the hybrid hasn't tested any other charge. The valence-band top is the perfect cell's highest level, moved by HSE06's own step from its k-point to the true top, and the gap of 0.6 eV is HSE06's by our DFT code. These values leave out spin–orbit coupling, which narrows the ground state's gap by 0.11 eV. The step from the perfect cell's highest filled level to the valence-band top is 0.38 eV, by two HSE06 runs in our DFT code on r²SCAN+rVV10's structures: the perfect supercell at its one k-point, and the crystal's own cell on a k-mesh. Having only one k-point shifts that level, usually downwards through the exact exchange, and counting the step from it cancels that error.", "As the Fermi level rises through the gap, the defect's charge goes from 0 to −1. (0/−1) lies 0.33 eV above the valence-band top and 0.31 eV below the conduction-band bottom. No positive state was found to be stable in the gap (though the crossing (+1/0) lies only 0.29 eV inside the valence band).", "Counting from the valence-band top, the study from r²SCAN+rVV10's energies, in the same gap, has (0/−1) at 0.58 eV.", "At a charge of 0, with two unpaired electrons and 74% of the atoms' spin on one Cr, it has 1 Se at 2.35 Å and 3 Te at 2.59 Å, where Ge had 1 Se at 2.40 Å and 3 Te at 2.61 Å. At a charge of −1, with three unpaired electrons and 85% of the atoms' spin on one Cr, it has 1 Se at 2.40 Å and 3 Te at 2.61 to 2.65 Å, where Ge had 1 Se at 2.40 Å and 3 Te at 2.61 Å.", "In HSE06 some of the charge is in a band at a charge of +2, so that state is left out."]}, "run_times": {"this_property": ["Our DFT code, r²SCAN single point, 2 runs (8 atoms): 9 s (36 k-points) and 26 s (180 k-points) on 4 vCPUs (AMD EPYC).", "Our DFT code, r²SCAN single point with band energies (8 atoms, 100 k-points, bands at 147 k-points): 17 s on 16 vCPUs (AMD EPYC).", "Our DFT code, r²SCAN single point with band energies, 3 runs (8 atoms): from 18 s (75 k-points, bands at 4 k-points) to 22 s (100 k-points, bands at 30 k-points) on 4 vCPUs (AMD EPYC), summing to 59 s.", "Our DFT code, HSE06 single point with band energies, 2 runs (8 atoms, 75 k-points): 2.5 min (bands at 3 k-points) and 5.2 min (bands at 5 k-points) on 16 vCPUs (AMD EPYC).", "Our DFT code, HSE06 single point (8 atoms, 75 k-points): 2.1 min on 16 vCPUs (AMD EPYC).", "Our DFT code, r²SCAN DFPT permittivity and Born charges with their ground state (8 atoms, 32 k-points): 3.3 min on 16 vCPUs (AMD EPYC).", "Our DFT code, r²SCAN DFPT Γ-point phonons with their ground state (8 atoms, 32 k-points): 12 min on 16 vCPUs (AMD EPYC).", "pydefect, finite-size charge corrections, 29 runs: 2 to 3 s each on 4 vCPUs, summing to 68 s.", "Our DFT code, HSE06 single point of the perfect supercell for the step to the valence-band top (48 atoms, 1 k-point): 54 s on 16 vCPUs (Intel Xeon).", "Our DFT code, HSE06 single point with band edges for the step to the valence-band top (8 atoms, 100 k-points): 59 s on 16 vCPUs (Intel Xeon).", "Its runs, timed or not, include those on the perfect crystal, and the semilocal search for the defect's structures."]}}